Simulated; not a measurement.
{"series": "Capture at the levels of Hg_Ge in germanium", "what_changes": "the charge", "about": "These values are gathered from the members' own records, and the series may have further members that aren't given here. A pair of members is compared in the methods that have both. The methods disagree on it if two put it in opposite orders, each by more than any stated margin, and it's otherwise too close to tell if one is within that margin. Signs are counted likewise. A percentage is null where the mean size is within the margin. Agreement between methods doesn't show that they're right.", "quantities": [{"quantity": "the level above the valence band, in eV", "methods_and_checks": ["DFT, in supercells of 120 to 224 sites, with the screened hybrid HSE06, r²SCAN with 1/ε∞ of exact exchange (DD-r²SCAN), the middle-range hybrid HISS and plain r²SCAN. Each has its own band edges and its own curves, along the line between the two charges' minima. A small v is a vacancy. HSE06's levels passed their lab check, missing 55 measured ones, mostly in Si, Ge and GaN, by 0.13 eV on average (10% of the gap), while HISS's and r²SCAN's failed it. HSE06's differences within a host missed by 0.14 eV, nearly their own mean size, its only three in oxides were about 0.4 eV too shallow, and no gate oxide or silicon nitride was checked."], "members": [{"member": "(0/-1)", "note": "Its own record has further notes.", "HSE06": 0.17, "DD-r²SCAN": 0.17, "HISS": 0.19, "r²SCAN": 0.11}, {"member": "(-1/-2)", "note": "Its own record has further notes.", "HSE06": 0.32, "DD-r²SCAN": 0.32, "HISS": 0.4, "r²SCAN": 0.26}], "agreement": {"all methods": {"on_each_member's_sign": {"disagree": 0}, "on_each_pair's_order": {"disagree": 0}}, "DD-r²SCAN against HSE06": {"on_each_member's_sign": {"disagree": 0}, "on_each_pair's_order": {"disagree": 0}, "mean_difference": 0.0, "mean_absolute_difference_as_percent_of_the_mean_size": 0.0, "mean_absolute_difference_in_changes_between_members_as_percent_of_their_mean_size": 0.0}, "HISS against HSE06": {"on_each_member's_sign": {"disagree": 0}, "on_each_pair's_order": {"disagree": 0}, "mean_absolute_difference_as_percent_of_the_mean_size": 20.4, "mean_absolute_difference_in_changes_between_members_as_percent_of_their_mean_size": 40.0}, "r²SCAN against HSE06": {"on_each_member's_sign": {"disagree": 0}, "on_each_pair's_order": {"disagree": 0}, "mean_difference": -0.06, "mean_absolute_difference_as_percent_of_the_mean_size": 24.5, "mean_absolute_difference_in_changes_between_members_as_percent_of_their_mean_size": 0.0}}}, {"quantity": "the mean of the two charges' relaxation energies, in eV", "methods_and_checks": ["DFT, in supercells of 120 to 224 sites, with the screened hybrid HSE06, r²SCAN with 1/ε∞ of exact exchange (DD-r²SCAN), the middle-range hybrid HISS and plain r²SCAN. Each has its own band edges and its own curves, along the line between the two charges' minima. A small v is a vacancy. These missed their lab check: 20 in HSE06, mostly in GaN, were too large by 0.17 eV on average (53% of their mean), as an offset and not a factor, though changes within a host were good to 28%."], "members": [{"member": "(0/-1)", "note": "Its own record has further notes."}, {"member": "(-1/-2)", "note": "Its own record has further notes."}]}, {"quantity": "the classical barrier to capturing an electron, in eV, where the level is in the gap and the curves give one under 2.5", "methods_and_checks": ["DFT, in supercells of 120 to 224 sites, with the screened hybrid HSE06, r²SCAN with 1/ε∞ of exact exchange (DD-r²SCAN), the middle-range hybrid HISS and plain r²SCAN. Each has its own band edges and its own curves, along the line between the two charges' minima. A small v is a vacancy. These missed their lab check: half of 16 in HSE06 were 0.12 to 2.3 eV where the measured activation energy is under 0.09, so a high one doesn't show that the real capture is slow."], "members": [{"member": "(0/-1)", "note": "Its own record has further notes. HSE06's and DD-r²SCAN's rest on an extended curve."}, {"member": "(-1/-2)", "note": "Its own record has further notes."}]}, {"quantity": "the classical barrier to capturing a hole, in eV, where the level is in the gap and the curves give one under 2.5", "methods_and_checks": ["DFT, in supercells of 120 to 224 sites, with the screened hybrid HSE06, r²SCAN with 1/ε∞ of exact exchange (DD-r²SCAN), the middle-range hybrid HISS and plain r²SCAN. Each has its own band edges and its own curves, along the line between the two charges' minima. A small v is a vacancy. These missed their lab check: half of 16 in HSE06 were 0.12 to 2.3 eV where the measured activation energy is under 0.09, so a high one doesn't show that the real capture is slow."], "members": [{"member": "(0/-1)", "note": "Its own record has further notes. HSE06's, DD-r²SCAN's, HISS's and r²SCAN's rest on an extended curve."}, {"member": "(-1/-2)", "note": "Its own record has further notes. HSE06's, DD-r²SCAN's, HISS's and r²SCAN's rest on an extended curve."}]}]}